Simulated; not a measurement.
{"formula": "LiBaPu2N4", "space_group": "Cmcm", "property": "magnetic ground state among collinear orders", "method": {"name": "r²SCAN", "program": "dft", "known_error": "On compounds of Ce, Yb and the actinides in our tests, it told rightly whether a magnet has a net moment or is an antiferromagnet in 29 of 41, and gave moments to 30 of 43 that have no magnetic order."}, "notes": ["The moments are spins alone, and a site's is that within a sphere whose radius is about 0.4 of its atom's shortest bond.", "A label such as N1 counts that element's sites, in the structure's order.", "The values with spin–orbit coupling rest on a further run, with no atom moved and the spins started along c. All the others leave it out. A small change in an actinide's spin doesn't show that the coupling matters little.", "The polarisation is averaged over about 0.1 eV.", "A partly filled 5f shell has several states in r²SCAN, and a calculation can end in one that is up to 0.1 eV per atom above the lowest, with another gap and another ranking of the magnetic orders. In our tests, r²SCAN's volumes for metals with moments on plutonium ran from 6% too small to 10% too large.", "The moments on plutonium are the spins alone, without the orbital moment, which opposes the spin and is usually as large or larger. The real moments on plutonium, and their order, may be quite different, and in many such metals they vanish.", "r²SCAN can give a metal moments that are too large, or that the real one lacks, and can choose the wrong order."], "caution": "Some of these results are doubtful; see the notes after them.", "values": {"magnetic_order": "ferromagnetic", "kind_of_order_is_decided_in_this_method": true, "net_moment_μB_per_formula_unit": 7.0, "magnetisation_T": 0.68, "site_moments_μB": {"Pu": 3.42, "N1": -0.34, "N2": -0.25, "N3": -0.25}, "spin_polarisation_at_fermi_level_percent": 100, "whole_band_gap_of_the_insulating_spin_eV": 2.17, "with_spin_orbit": {"sizes_of_spin_moments_μB": {"Pu": 3.16, "N": 0.2}, "net_spin_moment_μB_per_formula_unit": 6.69}, "without_it_on_the_same_k_points": {"sizes_of_spin_moments_μB": {"Pu": 3.42, "N": 0.27}, "net_spin_moment_μB_per_formula_unit": 7.0}, "list_of_orders": [{"order": "parallel spins", "energy_meV_per_magnetic_atom": 0}, {"order": "spins opposed in none of the Pu–Pu pairs at 3.41 Å, none at 3.50 Å, all at 4.38 Å and none at 4.94 Å", "energy_meV_per_magnetic_atom": 15.1}, {"order": "spins opposed in all of the Pu–Pu pairs at 3.41 Å, none at 3.50 Å, all at 4.38 Å and all at 4.94 Å", "energy_meV_per_magnetic_atom": 26}, {"order": "spins opposed in all of the Pu–Pu pairs at 3.41 Å, none at 3.50 Å, none at 4.38 Å and all at 4.94 Å", "energy_meV_per_magnetic_atom": 43}]}, "structure": {"cell": {"a": 3.573, "b": 11.628, "c": 11.475}, "sites": [["Li", "4c", 0, 0.1742, 0.25], ["Ba", "4c", 0, 0.8999, 0.25], ["Pu", "8f", 0, 0.3656, 0.5593], ["N", "4a", 0, 0, 0], ["N", "4c", 0, 0.5865, 0.25], ["N", "8f", 0, 0.2533, 0.0976]], "relaxed_in": "r²SCAN", "starting_structure": "a calculated one from the Alexandria database"}, "ground_state": {"method": "r²SCAN", "program": "dft", "energy_above_hull_meV_per_atom": 0}, "notes_on_the_results": {"notes": ["By their coarse meshes of k-points, the list's energies can be several meV off.", "The pairs that N bridges at over 140° are Pu–N–Pu at 4.38 Å (151°) and 4.94 Å (180°).", "This is the lowest state found from 13 collinear starts. The list's distances and energies, per Pu, are from rougher runs with fewer k-points, on the structure relaxed from parallel spins. With the two compared states relaxed and with the full k-points, the best other state lies 14.7 meV per Pu higher. The list leaves out further states, from +67 up.", "It is a half-metal, with its gap in the minority spin. DFT can miss strong correlation in the 5f bands of plutonium, so the real states at the Fermi level may be quite different.", "The ground state's bands, in r²SCAN, touch or overlap only slightly, and that functional can close a real gap.", "Spin–orbit coupling takes the ground state's density of states at the Fermi level from 0.18 to 0.34 per eV per atom."]}}